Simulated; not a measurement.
{"formula": "La2MgGeO6", "space_group": "R-3", "property": "a calculation that gave no result", "of": {"calculation": "a search for hops corrected by DFT", "settings": {"ion": "Mg", "by": "interstitial", "directions": 3}}, "method": {"name": "a search for hops corrected by DFT, for the crystal as relaxed in r²SCAN", "program": "UPET 0.3.1, and the DFT code"}, "notes": ["The remaining notes are on the crystal's structure and ground state.", "The gap in r²SCAN is typically 20 to 30% too narrow, by our tests."], "structure": {"cell": {"a": 5.521, "c": 13.334}, "sites": [["La", "6c", 0, 0, 0.2506], ["Mg", "3a", 0, 0, 0], ["Ge", "3b", 0, 0, 0.5], ["O", "18f", 0.0148, 0.4494, 0.2477]], "relaxed_in": "r²SCAN", "starting_structure": "a measured one from the Crystallography Open Database"}, "ground_state": {"method": "r²SCAN", "program": "dft", "energy_above_hull_meV_per_atom": 0, "magnetic_order": "none"}, "notes_on_the_results": {"notes": ["No barrier is given for interstitial Mg in all three directions, since what the learned potential takes for a saddle is, in DFT, lower than the place that it leads from, so the true saddle wasn't found. The search ran in the learned potential PET-MAD, in a supercell of 80 atoms that repeats every 10.9 Å, with the crystal's lattice held. The interstitial is made by adding Mg²⁺, against a uniform background charge. As the potential relaxes it in this supercell, without DFT, the interstitial can rest in several forms. Form A is at (0.33, 0.17, 0.17), with 4 O at 1.93 Å, 2 La at 2.57 Å, 2 Ge at 2.78 Å and 2 Mg at 2.76 Å. Form B, which is 0.02 eV higher, is at (0.00, 0.50, 0.00), with 4 O at 1.92 Å, 2 La at 2.57 Å, 2 Ge at 2.75 Å and 2 Mg at 2.78 Å. Form C, which is 0.13 eV higher, is at (0.01, 0.38, 0.42), with 5 O at 1.80 to 2.06 Å, 1 La at 2.42 Å, 1 Ge at 2.47 Å and 1 Mg at 2.41 Å. Form D, which is 0.32 eV higher, is at (0.17, 0.44, 0.01), with 4 O at 1.80 to 2.05 Å, 1 more O at 2.17 Å, 1 La at 2.42 Å, 1 Ge at 2.50 Å and 1 Mg at 2.38 Å. In r²SCAN, form C is the lowest, and form A is 0.04 eV higher, form B is 0.04 eV higher and form D is 0.22 eV higher. Energies are counted from the interstitial's lowest form, and the potential's values, in the same supercell, are in brackets. Those values, all of the potential's other figures below and the lengths of the hops come from structures that the potential relaxed and DFT didn't. The potential's figures are counted from its own lowest form, which it puts 0.13 eV below the one that is lowest in r²SCAN. The interstitial's hops calculated in r²SCAN are one from form C to form D, of 1.44 Å along ⟨2 −1 1⟩, with its saddle at 0.12 eV (0.33); one from form C to form A, of 1.26 Å, at 0.14 eV (0.28); one from form C to form B, of 1.53 Å, at 0.15 eV (0.30); one from form B to form D, of 1.67 Å, at 0.36 eV (0.51). The potential's own energies, on structures that it relaxed and DFT didn't, give 0.51 eV in this supercell. Taken as they stand, DFT's give a path in all three directions at 0.36 eV. That figure fails a check, so it may be far off, and doesn't count as a value. The potential's own figures are also in doubt, since the top of a hop that may decide the barrier changes from 0.51 to 0.28 eV between supercells of 80 and 320 atoms. In the supercell the potential has 0.28 eV for the saddle that limits its own easiest path, and on the same structures, with no atom moved, a second potential, PET-OMat, has 0.12 eV.", "The remaining notes are on the crystal's structure and ground state.", "The crystal's relaxation began in space group R3 with 10 atoms in the primitive cell, and ended within 0.03 Å of the higher symmetry of space group R-3."]}, "run_times": {"this_calculation": ["The learned potential PET-MAD, relaxations and nudged elastic bands for an interstitial's hops, then single points of the smaller cell in PET-OMat (81 atoms, at least 4 paths, minima and saddles relaxed again with 321 atoms): 97 min on 16 vCPUs (AMD EPYC).", "The learned potential PET-MAD, finite-difference Hessian to precondition DFT's steps, 8 runs (81 atoms): 84 s to 2.1 min each on 4 vCPUs (AMD EPYC), summing to 13 min.", "r²SCAN single point, 24 runs (81 atoms, 1 k-point, charged cell): 21 to 30 s each on 4 vCPUs (AMD EPYC), summing to 10 min.", "Together these used 27 vCPU-hours."]}}